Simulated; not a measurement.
{"formula": "Al4CO4", "space_group": "Cmc2_1", "property": "refractive index and optical absorption", "method": {"name": "r²SCAN by independent particles, moved to HSE06's gap, without excitons, local fields, phonons or spin–orbit coupling", "program": "dft", "known_error": "In our tests on 54 crystals with direct gaps over 1.2 eV, it missed the refractive index measured below the gap by 3% on average, while Abbe numbers were about a quarter too high, and absorption near the edge was often only half the measured."}, "notes": ["The remaining notes are on the crystal's structure and ground state.", "The gap in r²SCAN is typically 20 to 30% too narrow, by our tests."], "structure": {"cell": {"a": 5.737, "b": 8.538, "c": 9.095}, "sites": [["Al", "4a", 0, 0.0619, 0], ["Al", "4a", 0, 0.3986, 0.0804], ["Al", "8b", 0.2288, 0.3359, 0.7904], ["C", "4a", 0, 0.1952, 0.1747], ["O", "4a", 0, 0.1952, 0.8448], ["O", "4a", 0, 0.4419, 0.7008], ["O", "8b", 0.2449, 0.0652, 0.4661]], "relaxed_in": "r²SCAN", "starting_structure": "a measured one from the Crystallography Open Database"}, "values": {"refractive_index_at_long_wavelengths": 1.75, "electronic_permittivity": 3.06, "refractive_index_at_589_nm": 1.77, "refractive_index_at_589_nm_by_polarisation": {"along a": 1.78, "along b": 1.76, "along c": 1.78}, "birefringence_at_long_wavelengths": 0.019, "birefringence_at_589_nm": 0.02, "abbe_number": 42, "onset_of_direct_absorption_at_1_per_μm_eV": 5.41, "onset_above_band_gap_eV": 0.23, "onset_of_direct_absorption_at_10_per_μm_eV": 6.1, "direct_absorption_at_589_nm_per_μm": 0, "efficiency_of_an_ideal_solar_cell_0.5_μm_thick_by_direct_absorption_percent": 0.0}, "measured": ["Measured on Al4O4C (orthorhombic): refractive index 2.01 (at 589 nm, greatest principal value).", "Measured on Al4O4C (orthorhombic): refractive index 1.985 (at 589 nm, least principal value)."], "ground_state": {"method": "r²SCAN", "program": "dft", "energy_above_hull_meV_per_atom": 0, "magnetic_order": "none"}, "notes_on_the_results": {"notes": ["Every transition is moved up by 0.83 eV, which makes the least direct gap 5.31 eV, as in HSE06. The band gap in HSE06 is 5.18 eV, and without phonons nothing is absorbed between the two.", "The transition across r²SCAN's least direct gap, at Γ, is allowed: its Kane energy 2|p|²/m is 1.3 eV, as a mean over polarisations (0.00 along a, 0.00 along b and 4.0 along c). Another strong transition lies only 0.12 eV higher, and isn't counted.", "Some polarisation reaches 1 per μm at 5.33 eV, and at 5.44 eV all of them do, a spread of 0.10 eV. By axis, it is first reached at 5.44 eV along a, 5.44 eV along b and 5.33 eV along c.", "Up to 12 eV, the mean ε₂, smoothed, has peaks of 3.5 at 7.8 eV, 3.4 at 8.5 eV and 4.3 at 9.7 eV.", "The onsets share the error of HSE06's gap. In our tests on crystals other than halides to which it gave 4 to 6 eV, HSE06 missed 14 measured band gaps by 0.4 eV on average, nearly always too narrow, and 28 edges of absorption by as much, either way."]}, "run_times": {"this_property": ["HSE06 single point with band energies (18 atoms, 32 k-points, bands at 2 k-points): 31 s on 16 vCPUs (Intel Xeon).", "r²SCAN single point with independent-particle optics, 2 runs (18 atoms, 96 k-points): 9 s (1 k-point for the optics, 30 empty bands) and 74 s (51 empty bands) on 4 vCPUs (AMD EPYC).", "Together these used 14 vCPU-minutes."]}}